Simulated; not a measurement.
{"formula": "CsAtF2", "space_group": "R-3m", "property": "electric field gradients and quadrupole couplings", "method": {"name": "r²SCAN", "program": "dft", "known_error": "In our tests on 74 crystals, 83 quadrupole couplings of various elements lay typically 10% from the measured ones, and within 25% four times in five, though small ones can be far off."}, "notes": ["The gradients are for atoms at rest. Vzz is the tensor's principal value of largest size. A coupling is the size of eQVzz/h, for the isotope's tabulated quadrupole moment Q (Stone, IAEA, INDC(NDS)-0833, 2021).", "Spin–orbit coupling is left out, which can move the gradients at and beside At. In our tests it moved some heavy elements' by next to nothing, and Bi's in Bi₂Se₃ by over half.", "We haven't compared a gradient at At with measurement, so the known error doesn't cover it.", "The remaining notes are on the crystal's structure and ground state.", "Nearly all the compounds of At from which the hull is built are copies of like elements' compounds, so a missing competing phase is likelier than usual.", "Spin–orbit coupling, left out unless a result names it, is strong in At. In our r²SCAN tests it raised four astatides' formation energies by 0.2 eV per At atom, lowered KAtF₄'s by as much, and narrowed the astatides' gaps by up to 0.9 eV.", "The gap of a halide in r²SCAN is typically 25 to 35% too narrow, by our tests.", "With spin–orbit coupling a gap in r²SCAN is usually too narrow, so it needn't be nearer the real one than the gap without."], "structure": {"cell": {"a": 4.901, "c": 19.593}, "sites": [["Cs", "3a", 0, 0, 0], ["At", "3b", 0, 0, 0.5], ["F", "6c", 0, 0, 0.3882]], "relaxed_in": "r²SCAN", "starting_structure": "a guess, made by putting other elements into another crystal's structure, with its cell estimated from like compounds, by learned potentials and a fit to DFT's volumes"}, "values": {"sites": {"Cs": {"Vzz_1e21_V_per_m2": 11.0, "asymmetry": 0.0, "Vzz_axis": "along c", "isotope": "133Cs", "quadrupole_coupling_size_MHz": 0.913, "highest_NQR_line_MHz": 0.196}, "At": {"Vzz_1e21_V_per_m2": 455, "asymmetry": 0.0}, "F": {"Vzz_1e21_V_per_m2": 14.3, "asymmetry": 0.0}}}, "ground_state": {"method": "r²SCAN", "program": "dft", "energy_above_hull_meV_per_atom": 4, "magnetic_order": "none"}, "run_times": {"this_property": ["r²SCAN single point with electric field gradients (4 atoms, 320 k-points): 13 s on 4 vCPUs (Intel Xeon)."]}}